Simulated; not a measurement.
{"formula": "TiTaCo2", "space_group": "P4/mmm", "property": "Bader charges", "method": {"name": "r²SCAN, with Bader's analysis of the density", "program": "our DFT code", "known_error": "In our tests on over 100 crystals, our DFT code's and VASP's mean charges of an element differed by 0.01 e in the median, and by about 0.3 e at most, in perchlorates, where our DFT code's match a calculation with all the electrons."}, "notes": ["A Bader charge is not an oxidation state: in a salt it's usually smaller, and in an alloy it also counts how the atoms share the space.", "Our own script averages the atoms' charges, and gives any maximum of the density on a bond between two like atoms of a non-metal or metalloid to those atoms.", "Electrons between the atoms, as in an electride, count as an atom's unless the density has a maximum there.", "The values leave out spin–orbit coupling.", "The remaining notes are on the crystal's structure and ground state.", "r²SCAN puts the magnetic metals Cr, Fe and Co too low in energy beside many of their compounds, so one that has been made can seem unstable, most of all where that element is among its competing phases.", "r²SCAN can give a metal moments that are too large, or that the real one lacks, and can choose the wrong order."], "structure": {"cell": {"a": 3.026, "c": 6.075}, "sites": [["Ti", "1a", 0, 0, 0], ["Ta", "1b", 0, 0, 0.5], ["Co", "2h", 0.5, 0.5, 0.2418]], "relaxed_in": "r²SCAN", "starting_structure": "a calculated one from the Alexandria database"}, "values": {"mean_charges_e": {"Ti": 1.33, "Ta": 0.81, "Co": -1.07}, "mean_basin_volumes_Å3": {"Ti": 9.9, "Ta": 14.9, "Co": 15.4}}, "ground_state": {"method": "r²SCAN", "program": "our DFT code", "energy_above_hull_meV_per_atom": 9, "magnetic_order": "ferromagnetic"}, "run_times": {"this_property": ["Our DFT code, r²SCAN single point with Bader charges (4 atoms, 3,872 k-points, spin-polarised): 51 s on 4 vCPUs (AMD EPYC)."]}}